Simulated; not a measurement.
{"material": "amorphous C₉₄H₆ at 3.468 g/cm³", "nominal_atomic_percent": {"C": 94.0, "H": 6.0}, "how_its_cells_were_made": "Learned potentials (NEPs) cooled 6 melts of about 102 atoms (starting temperature 4000 K) at 35 to 140 K/ps, at the stated density. Of several coolings of each, the amorphous one of lowest energy was annealed by the learned potential PET-MAD. The amorphous ones were 6 from NEP89. VASP, in r²SCAN+rVV10 without spin, then relaxed each glass's atoms at 0 K. Springs hindered gas molecules from forming while it was hot. The density is an input. So fast a quench leaves far more dangling bonds than a real film has, and the composition may really crystallise or unmix.", "cell": "Number 6 of 6. One cell's values scatter about the glass's.", "atoms_in_the_cell": {"C": 96, "H": 6}, "structure": {"method": "A learned potential's quench, last relaxed in r²SCAN+rVV10 by our DFT code.", "cubic_cell_side_angstrom": 8.218, "positions_angstrom": {"C": [[6.61, 7.04, 5.09], [0.19, 6.98, 7.29], [7.13, 7.13, 1.57], [5.7, 0.89, 3.88], [0.81, 4.38, 3.0], [4.41, 5.26, 2.19], [4.26, 6.9, 0.26], [6.09, 4.32, 5.1], [5.57, 2.96, 2.93], [6.67, 2.34, 2.09], [4.17, 6.75, 5.62], [0.06, 4.91, 6.06], [0.31, 7.54, 3.52], [0.85, 3.1, 2.8], [1.81, 7.11, 0.96], [5.92, 0.15, 5.18], [2.02, 2.94, 0.39], [8.15, 2.54, 1.88], [4.36, 2.23, 2.46], [0.56, 1.58, 7.09], [4.66, 4.55, 4.46], [4.2, 3.44, 0.32], [6.05, 8.2, 1.64], [2.33, 7.99, 2.19], [1.88, 1.15, 1.97], [1.99, 7.81, 5.84], [3.22, 3.11, 3.03], [2.61, 0.12, 7.06], [1.63, 1.59, 4.41], [0.77, 5.56, 7.27], [4.58, 6.09, 4.38], [4.17, 2.28, 5.0], [0.49, 7.71, 6.01], [6.77, 6.94, 7.48], [7.96, 2.84, 4.93], [1.58, 0.8, 7.81], [4.06, 3.66, 7.08], [0.42, 5.69, 4.83], [6.06, 2.23, 6.47], [6.59, 0.89, 2.77], [6.63, 0.7, 0.5], [5.35, 4.41, 3.08], [6.43, 4.26, 7.66], [7.97, 5.23, 3.42], [3.1, 4.36, 2.18], [0.79, 7.86, 0.15], [3.95, 0.88, 7.02], [2.0, 2.25, 3.04], [2.96, 3.94, 0.84], [1.07, 5.9, 1.51], [3.94, 1.03, 0.39], [4.5, 8.21, 5.67], [2.63, 6.47, 5.81], [1.91, 5.19, 2.54], [7.97, 0.13, 1.0], [4.66, 2.18, 0.91], [6.55, 5.01, 3.79], [0.58, 3.27, 0.58], [4.52, 8.01, 1.21], [5.04, 4.49, 8.05], [8.12, 6.47, 2.51], [0.18, 1.51, 4.55], [4.96, 5.72, 0.75], [6.61, 0.86, 6.27], [2.4, 6.17, 3.51], [6.53, 6.22, 0.58], [3.69, 0.83, 4.63], [8.11, 7.05, 4.86], [1.99, 5.59, 4.8], [5.98, 6.35, 4.0], [6.41, 0.1, 7.48], [7.18, 4.92, 0.55], [2.93, 4.41, 6.6], [3.85, 6.4, 3.13], [3.49, 3.52, 4.48], [0.62, 3.66, 5.53], [6.49, 2.92, 5.19], [5.57, 2.3, 4.26], [8.14, 2.59, 7.7], [6.25, 6.3, 6.3], [6.71, 4.93, 6.3], [2.38, 1.51, 0.64], [2.83, 6.89, 8.06], [6.7, 2.82, 7.66], [3.82, 7.83, 2.47], [6.17, 2.09, 0.7], [7.99, 0.69, 3.26], [2.3, 0.31, 4.58], [2.37, 5.76, 7.07], [4.49, 2.31, 6.44], [1.81, 7.55, 3.48], [0.39, 1.1, 1.96], [2.28, 4.15, 5.28], [8.13, 0.87, 6.0], [0.43, 4.9, 0.43], [4.32, 0.77, 3.3]], "H": [[6.91, 4.42, 1.47], [2.09, 3.06, 7.53], [1.96, 2.17, 5.25], [6.0, 6.92, 3.11], [4.75, 7.15, 7.56], [2.74, 4.84, 0.33]]}}, "density": {"method": "It's an input.", "g_per_cm3": 3.47}, "pressure": {"method": "The static pressure at that density, in r²SCAN+rVV10 by our DFT code.", "known_error": "It was within 1.5 GPa of VASP's in 19 films. It depends on the quench, and isn't a prediction of a deposited film's stress.", "caution": "Some of these results are doubtful; see the notes after them.", "gpa": 34.4, "notes_on_the_results": {"caution": ["At this density the quenched network is strongly compressed, so the values below aren't those of a film that is free of stress."]}}, "thermal_conductivity": {"method": "Calculated by the harmonic theory of Allen and Feldman, in r²SCAN+rVV10 without spin, by our plane-wave PAW DFT code. That relaxed the cell's atoms again at its volume, to 0.003 eV/Å, and found its force constants by perturbation theory, at 500 eV and the k-point (¼, ¼, ¼). They were interpolated to 4×4×4 wavevectors. The long-ranged forces of the Born charges are left out in this cell, where the filled and empty levels at that k-point, which may be a defect's, lie within 0.5 eV, and the levels there are smeared by 0.05 eV. A mode's diffusivity sums its couplings to the others by the heat flux, and we gave that sum's delta function a Gaussian's standard deviation of 3.4 meV, which is four spacings of the lower half of the modes. The modes have Bose–Einstein statistics, and the structure is frozen at every temperature. Anharmonicity, the long free paths of sound waves, any electrons' heat and a film's interfaces are left out.", "known_error": "It failed its check, and can read far too low. For 17 films of silicon nitride, silicon and carbon at room temperature, it gave a median 0.7 of the measured value, and 0.4 to 1.0 for eight in ten. It told them apart no better than one constant does. Hydrogenated silicon came out at a third of the measured value, and a bulk diamond-like carbon at under a tenth. Three carbon films read 0.8 to 1.5 at room temperature, and 0.4 to 0.9 at 100 K.", "cautions": ["Some of these results are doubtful; see the notes after them."], "at_300_k_w_per_m_k": 2.72, "along_x_y_and_z_at_300_k_w_per_m_k": [2.69, 2.86, 2.61], "by_temperature_w_per_m_k": {"100 K": 0.478, "150 K": 1.02, "200 K": 1.62, "250 K": 2.2, "300 K": 2.72, "400 K": 3.54, "500 K": 4.1, "600 K": 4.49}, "notes_on_the_results": {"cautions": ["In this cell, halving or doubling the Gaussian changes the value at 300 K by 23%.", "In this cell, halving or doubling the Gaussian changes the value at 100 K by 62%."]}}, "run_times": ["r²SCAN+rVV10 relaxation, perturbation theory and Allen–Feldman sums in our DFT code (102 atoms): 233 s on 16 vCPUs (AMD EPYC)."]}